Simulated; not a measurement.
{"formula": "C11H13CuNO6", "space_group": "P2_1", "property": "band gap and magnetic moments under pressure", "method": {"name": "r²SCAN+rVV10, from cells of slightly less and more volume with the shape and atoms relaxed, at 0 K", "program": "dft", "known_error": "In our tests of r²SCAN on nine mostly stiff crystals without moments, the gap's dE/d ln V was on average 1.0 eV from the measured one and its dE/dP 7 meV per GPa, though a soft crystal's error per GPa can be many times that, and those tests say nothing of a magnet's slopes."}, "notes": ["Its molecules, chains or layers are only weakly bound to one another, so the modulus, and any slope per GPa, is rough.", "The remaining notes are on the crystal's structure and ground state.", "r²SCAN binds monovalent Cu in oxides too weakly against divalent Cu and the metal, by about 0.1 eV for each Cu atom in our test against measurement. So it makes Cu₂O unstable against CuO and Cu, though the real one is stable.", "Without a U, the gap in r²SCAN+rVV10 of a compound with moments on an open d shell can be several times too narrow.", "r²SCAN+rVV10 can choose the wrong magnetic order, or give one to a crystal that really has none."], "caution": "Some of these results are doubtful; see the notes after them.", "structure": {"cell": {"a": 5.82, "b": 8.686, "c": 11.716, "beta": 93.78}, "sites": [["N", "2a", 0.1979, 0.0026, 0.259], ["H", "2a", -0.0054, 0.3767, 0.8695], ["H", "2a", 0.0069, 0.1378, 0.7734], ["H", "2a", 0.0049, 0.421, 0.3711], ["H", "2a", 0.0771, 0.6119, 0.0172], ["H", "2a", 0.2818, 0.7041, 0.2483], ["H", "2a", 0.2727, 0.0728, 0.0933], ["H", "2a", 0.3554, 0.2014, 0.2057], ["H", "2a", 0.3574, 0.9503, 0.2665], ["H", "2a", 0.325, 0.9896, 0.7332], ["H", "2a", 0.4337, 0.7679, 0.0604], ["H", "2a", 0.4473, 0.4571, 0.0813], ["H", "2a", 0.4993, 0.2208, 0.4876], ["H", "2a", 0.4312, 0.5771, 0.5806], ["Cu", "2a", 0.118, 0.0729, 0.4122], ["C", "2a", 0.0275, 0.8836, 0.2238], ["C", "2a", -0.0003, 0.7146, 0.8536], ["C", "2a", 0.0912, 0.7128, 0.398], ["C", "2a", 0.1038, 0.7241, 0.2692], ["C", "2a", 0.0712, 0.8221, 0.7739], ["C", "2a", 0.1332, 0.6955, 0.9557], ["C", "2a", 0.2178, 0.1255, 0.1719], ["C", "2a", 0.2045, 0.4222, 0.7301], ["C", "2a", 0.2711, 0.9086, 0.7968], ["C", "2a", 0.3315, 0.7822, 0.9803], ["C", "2a", 0.398, 0.8892, 0.9005], ["O", "2a", 0.0336, 0.1028, 0.5672], ["O", "2a", 0.0627, 0.3369, 0.3244], ["O", "2a", 0.193, 0.8091, 0.4615], ["O", "2a", 0.198, 0.5151, 0.6441], ["O", "2a", 0.3806, 0.3592, 0.7715], ["O", "2a", 0.4434, 0.1202, 0.4629]], "relaxed_in": "r²SCAN+rVV10", "starting_structure": "a measured one from the Crystallography Open Database"}, "values": {"gap_slope_with_pressure_meV_per_GPa": 12.4, "gap_slope_with_log_volume_eV": -0.24, "least_direct_gap_slope_with_log_volume_eV": 0.27, "log_moment_slope_with_log_volume": null, "hydrostatic_bulk_modulus_GPa": 19.2}, "ground_state": {"method": "r²SCAN+rVV10", "program": "dft", "energy_above_hull_meV_per_atom": 179, "band_gap_eV": 1.75, "magnetic_order": "ferromagnetic", "kind_of_order_is_decided_in_this_method": false}, "notes_on_the_results": {"notes": ["With 2% less and more volume (steps of 0.02 in ln V), and the shape and atoms relaxed, in the same magnetic order, the pressure changes by +0.42 and −0.35 GPa, which is a bulk modulus of 19.2 GPa. Each 1% of volume changes a by 0.21%, b by 0.34% and c by 0.46%, and the angles too.", "The r²SCAN+rVV10 gap changes by +2 meV when squeezed and by −7 meV when stretched, so dE/d ln V is −0.24 eV and dE/dP is 12.4 meV per GPa. The two sides differ, so that slope is rough.", "The least direct gap changes by −6 meV when squeezed and by +5 meV when stretched, so its dE/d ln V is 0.27 eV and its dE/dP is −14.0 meV per GPa.", "The moments are too weak for a slope, at 0.035 μB per atom. From the squeezed cell to the stretched one, the integral of the spin density's size is 0.035, 0.035 and 0.035 μB per atom.", "A slope of under 1 eV in the volume is within the method's error, so even its sign is unsure.", "The remaining notes are on the crystal's structure and ground state.", "The magnetic order is undecided, since the lowest states are too close to rank with confidence.", "The gap depends on the order: in r²SCAN+rVV10 and on the same k-points, another state, with opposed spins and no net moment, has a gap that is 0.08 eV wider."]}, "run_times": {"this_property": ["r²SCAN+rVV10 relaxation in a fixed cell, 7 runs (64 atoms, 72 k-points, spin-polarised): from 82 s (2 steps) to 5.4 min (10 steps) on 16 vCPUs (AMD EPYC), summing to 27 min.", "r²SCAN+rVV10 single point with band energies, 3 runs (64 atoms, 72 k-points, spin-polarised): from 81 s (bands at 33 k-points) to 1.8 min (bands at 39 k-points) on 16 vCPUs (AMD EPYC), summing to 4.6 min.", "Together these used 8.6 vCPU-hours."]}}